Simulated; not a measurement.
{"formula": "CoPd5Cu4", "space_group": "P4/mmm", "property": "relaxed structure and formation energy", "method": {"name": "r²SCAN", "program": "dft", "known_error": "On magnetic metals in our tests, it missed measured formation enthalpies by 0.08 eV per atom and volumes by 2% on average. Its competing phases and elements may have used any of our builds. Put on one zero, their energies agreed within 0.13 meV per atom in nine of ten, but about one magnetic run in fifty ended in another state."}, "notes": ["A learned potential took the relaxation's first steps, and DFT finished it. No distortion of lower symmetry was looked for, except any that an order of spins or orbitals brings, so the crystal may be unstable against one.", "The hull is built from a list of measured and predicted phases of these elements, in the same method. Most of those were relaxed by a learned potential and then loosely by DFT, which in a few left the potential's cell as it was.", "In our tests the cohesive energies of 22 transition metals missed by 0.4 eV per atom on average, and a compound carries its elements' errors in proportion.", "The states at the Fermi level are averaged over about 0.1 eV.", "A label such as Pd1 counts that element's sites, in the structure's order.", "The formation energy is relative to ferromagnetic fcc Co (lower in r²SCAN than its usual form), fcc Pd (ferromagnetic in r²SCAN, unlike the real metal; the moments lower that metal by about 10 meV per Pd atom) and fcc Cu.", "Our list of phases has no other structure of this formula, so none was compared.", "r²SCAN puts the magnetic metals Cr, Fe and Co too low in energy beside many of their compounds, so one that has been made can seem unstable, most of all where that element is among its competing phases. In our tests, the formation energies of CoSb, Co₂P, Zr₂Co, HfCo₂, FeGe, FeSi and Cr₃Si lay about 0.1 to 0.2 eV per atom above measured ones, but those of Pt's alloys with Cr or Fe (CrPt₃, FePt, FePt₃ and Fe₃Pt) lay about as far below.", "r²SCAN can give a metal moments that are too large, or that the real one lacks, and can choose the wrong order."], "caution": "Some of these results are doubtful; see the notes after them.", "values": {"formation_energy_eV_per_atom": -0.086, "energy_above_hull_meV_per_atom": 17, "cohesive_energy_eV_per_atom": 4.17, "band_gap_eV": 0.0, "states_at_fermi_level_per_eV_per_atom": 0.47, "unenhanced_sommerfeld_coefficient_mJ_per_K2_per_mol_of_atoms": 1.1, "density_g_per_cm3": 10.57, "volume_Å3_per_atom": 13.27, "magnetic_order": "ferromagnetic", "kind_of_order_is_decided_in_this_method": false, "net_moment_μB_per_formula_unit": 2.79, "dimensions_of_bonding": 3, "is_polar": false, "nearest_neighbours_Å": {"Pd–Cu": 2.57, "Co–Pd": 2.6}, "neighbours": {"Co": "8 Pd at 2.60 Å and 4 Co at 2.94 Å", "Pd1": "8 Cu at 2.58 Å and 6 Pd (4 at 2.94 and 2 at 3.04 Å)", "Pd2": "4 Cu at 2.60 Å, 4 Co at 2.60 Å and 6 Pd (4 at 2.94, 1 at 3.05 and 1 at 3.12 Å)", "Pd3": "8 Cu (4 at 2.57 and 4 at 2.58 Å) and 6 Pd (4 at 2.94, 1 at 3.04 and 1 at 3.05 Å)", "Cu1": "8 Pd (4 at 2.57 and 4 at 2.60 Å) and 5 Cu (4 at 2.94 and 1 at 3.03 Å)", "Cu2": "8 Pd at 2.58 Å and 6 Cu (4 at 2.94, 1 at 3.03 and 1 at 3.04 Å)"}, "shortest_distances_of_other_pairs_Å": {"Co–Cu": 3.11}, "lowest_mixture_of_other_formulas": [{"formula": "PdCu", "space_group": "Pm-3m", "share_of_atoms": 0.8, "formation_energy_eV_per_atom": -0.124, "structure_is_from": "the Materials Project"}, {"formula": "CoPd2", "space_group": "I4/mmm", "share_of_atoms": 0.15, "formation_energy_eV_per_atom": -0.025, "structure_is_from": "Alexandria"}, {"formula": "Co", "share_of_atoms": 0.05}], "energy_above_that_mixture_meV_per_atom": 17}, "structure": {"cell": {"a": 2.944, "c": 15.317}, "sites": [["Co", "1a", 0, 0, 0], ["Pd", "1d", 0.5, 0.5, 0.5], ["Pd", "2h", 0.5, 0.5, 0.1019], ["Pd", "2h", 0.5, 0.5, 0.3012], ["Cu", "2g", 0, 0, 0.2031], ["Cu", "2g", 0, 0, 0.4009]], "relaxed_in": "r²SCAN", "before_relaxation": {"source": "a calculated one from the Alexandria database", "space_group": "P4/mmm", "cell": {"a": 2.762, "c": 17.97}, "sites": [["Co", "1a", 0, 0, 0], ["Pd", "1d", 0.5, 0.5, 0.5], ["Pd", "2h", 0.5, 0.5, 0.0977], ["Pd", "2h", 0.5, 0.5, 0.2993], ["Cu", "2g", 0, 0, 0.1995], ["Cu", "2g", 0, 0, 0.3998]]}}, "notes_on_the_results": {"notes": ["The crystal's relaxation moved far from the starting structure.", "The magnetic order is undecided, since the lowest states are too close to rank with confidence.", "The magnetic order is in doubt, since the runs that ranked the orders may have filled the orbitals differently."]}, "run_times": {"relaxation_and_ground_state": ["The learned potential PET-OMat, first guess at the structure, which DFT may not use (10 atoms): 14 s on 4 vCPUs (AMD EPYC).", "r²SCAN single point, 9 runs (10 atoms): from 17 s (64 k-points, spin-polarised) to 66 s (676 k-points, spin-polarised) on 4 vCPUs (AMD EPYC), summing to 5.9 min.", "r²SCAN single point, 10 runs (spin-polarised): from 20 s (20 atoms, 196 k-points, light settings) to 3.0 min (40 atoms, 180 k-points) on 16 vCPUs (AMD EPYC), summing to 10 min.", "r²SCAN relaxation, 4 runs (spin-polarised): from 17 s (10 atoms, 324 k-points, 6 steps) to 2.7 min (40 atoms, 180 k-points, 5 steps) on 16 vCPUs (AMD EPYC), summing to 5.4 min.", "r²SCAN single point, 2 runs (20 atoms, spin-polarised, light settings): 19 s (196 k-points) and 25 s (200 k-points) on 16 vCPUs (AMD EPYC).", "r²SCAN single point, 2 runs (40 atoms, 180 k-points, spin-polarised): 16 min each on 32 vCPUs (Intel Xeon).", "r²SCAN relaxation, 2 runs (40 atoms, spin-polarised): 22 min (80 k-points, 6 steps) and 37 min (180 k-points, 4 steps) on 32 vCPUs.", "r²SCAN single point with band energies (10 atoms, 676 k-points, bands at 169 k-points, spin-polarised): 23 s on 16 vCPUs (AMD EPYC).", "Together these used 53 vCPU-hours."]}}